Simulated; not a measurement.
{"formula": "Pd5AuP", "space_group": "P4/mmm", "property": "optical response and colour of a metal", "method": {"name": "r²SCAN", "program": "dft", "known_error": "In our tests on 21 metals, its reflectance near 633 nm missed the measured one by 4 percentage points in the median, but by 19 to 28 in copper, TiN and AuAl₂, and in an earlier test by 38 in VN."}, "notes": ["The spectrum is that of independent particles, without local fields or spin–orbit coupling. The free electrons' damping isn't calculated, but taken as 0.1 eV. The transitions between bands are smeared by 0.1 eV, and their lifetimes, which would smooth peaks and dips, are left out.", "A reflectance is a flat surface's at normal incidence, and the colour is that of its mirror reflection in daylight. They and ε are means over polarisations. The film is free-standing and has that mean ε, and the sunlight is AM1.5G. The sphere is far smaller than the wavelength, and a value for a range is a mean over photon energy.", "The lowest plasmon is taken as the first energy at which ε₁ rises through zero with an ε₂ under 2, or under 5 if that zero is sharp."], "values": {"unscreened_plasma_energy_of_free_electrons_eV": 4.17, "least_unscreened_plasma_energy_over_polarisations_eV": 3.57, "polarisation_of_plasmon_and_onset": "across c", "lowest_plasmon_eV": null, "interband_onset_eV": null, "reflectance_percent": {"450 nm": 49, "550 nm": 55, "633 nm": 58, "650 nm": 58}, "permittivity_at_633_nm": {"ε1": -4.7, "ε2": 18}, "interband_ε2": {"0.5 eV": 36, "0.75 eV": 63, "1 eV": 64, "1.25 eV": 32, "1.5 eV": 22, "2 eV": 17, "3 eV": 13, "5 eV": 6.0}, "plasmonic_quality_−ε1/ε2_at_633_nm": 0.26, "colour_CIELAB": {"L*": 79, "a*": 0, "b*": 5, "C*": 5}, "sunlight_absorbed_by_an_opaque_piece_percent": 38, "daylight_through_a_10_nm_film_percent": 27, "width_of_hyperbolic_range_eV": 0.0, "absorption_of_a_small_sphere_in_water_um2_per_um3": {"400 to 700 nm": 17, "700 to 1350 nm": 4.9}, "mean_interband_ε2_from_800_to_2500_nm": 45}, "structure": {"cell": {"a": 3.928, "c": 6.966}, "sites": [["Pd", "1a", 0, 0, 0], ["Pd", "4i", 0, 0.5, 0.3011], ["Au", "1c", 0.5, 0.5, 0], ["P", "1d", 0.5, 0.5, 0.5]], "relaxed_in": "r²SCAN", "starting_structure": "a calculated one from the Alexandria database"}, "ground_state": {"method": "r²SCAN", "program": "dft", "energy_above_hull_meV_per_atom": 13, "magnetic_order": "none"}, "notes_on_the_results": {"notes": ["The free electrons' plasma energy is 4.17 eV (4.4 across c and 3.6 along c). The plasmon is given for light polarised across c, where the crystal conducts best. That polarisation's ε₁ first rises through zero at 0.62 eV, but with an ε₂ of 53 that is too damped to count as a plasmon. That polarisation has no plasmon up to 24 eV.", "Up to 8 eV, the mean ε₂ of the transitions between bands has a local peak of 70 at 0.9 eV. For light polarised across c, the ε₂ of the transitions between bands is already over 1 at 0.3 eV, the lowest energy that is looked at, so no onset is given.", "At 633 nm, by axis, ε is −7.8 + 19i across c and 1.4 + 16i along c. Depending on the polarisation, it reflects 62% across c and 49% along c, a contrast of 13 points.", "The absorption of a small sphere of it in water has no strong, clear peak between 0.5 and 5 eV, but rises to 78 μm² per μm³ by 5 eV. The sphere's plasmon needs ε₁ near −3.5 and a small ε₂.", "From 1.74 eV to 2.76 eV, ε₁ is negative for one polarisation and positive for another, and that is the widest of several such stretches. But to count as hyperbolic it has to be larger in size than ε₂ in both, and no such range is 0.05 eV wide. Within that stretch it comes nearest at 2.24 eV, where ε is −5.9 + 15i across c and 4.1 + 17i along c.", "The remaining notes are on the crystal's structure and ground state.", "The crystal lies 13 meV per atom above another structure of this formula, one built by analogy in space group P4/mmm too but with its atoms arranged differently."]}, "run_times": {"this_property": ["r²SCAN single point with independent-particle optics (7 atoms, 512 k-points, 117 bands, k·p interpolation between the k-points): 87 s on 4 vCPUs (AMD EPYC)."]}}